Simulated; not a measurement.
{"formula": "Na5B2P3O13", "space_group": "P2_1", "property": "elastic stiffness", "method": {"name": "r²SCAN, from the stresses under small strains with the atoms relaxed, at 0 K", "program": "dft", "known_error": "In our tests of r²SCAN on semiconductors and insulators without moments, the bulk modulus was typically 6% from the measured one (167 crystals), and the shear modulus 4%, mostly too high (57)."}, "notes": ["The remaining notes are on the crystal's structure and ground state.", "The gap in r²SCAN is typically 20 to 30% too narrow, by our tests."], "caution": "Some of these results are doubtful; see the notes after them.", "values": {"bulk_modulus_GPa": null, "shear_modulus_GPa": null, "young_modulus_GPa": null, "poisson_ratio": null, "elastically_stable": null, "elastic_constants_GPa": null, "density_g_per_cm3": 2.71}, "measured": ["Measured: density 2.68 g/cm³."], "structure": {"cell": {"a": 6.696, "b": 11.555, "c": 7.643, "beta": 114.98}, "sites": [["Na", "2a", 0.0233, -0.0014, 0.4842], ["Na", "2a", 0.1183, 0.7674, 0.2779], ["Na", "2a", 0.1454, 0.2786, 0.2669], ["Na", "2a", 0.4028, 0.404, 0.9568], ["Na", "2a", 0.4488, 0.5, 0.4899], ["B", "2a", 0.2874, 0.6829, 0.0003], ["B", "2a", 0.3685, 0.1321, 0.0068], ["P", "2a", 0.0015, 0.0175, 0.9911], ["P", "2a", 0.3434, 0.7483, 0.6926], ["P", "2a", 0.3415, 0.2297, 0.6764], ["O", "2a", 0.0174, 0.4433, 0.8545], ["O", "2a", 0.0747, 0.6467, 0.9933], ["O", "2a", 0.1234, 0.4747, 0.2121], ["O", "2a", 0.2338, 0.7684, 0.8384], ["O", "2a", 0.2359, 0.1914, 0.8188], ["O", "2a", 0.2419, 0.647, 0.5611], ["O", "2a", 0.2535, 0.0343, 0.0403], ["O", "2a", 0.2489, 0.3473, 0.5962], ["O", "2a", 0.3065, 0.1386, 0.5263], ["O", "2a", 0.3359, 0.8605, 0.5895], ["O", "2a", 0.4063, 0.7495, 0.1849], ["O", "2a", 0.4079, 0.2235, 0.1604], ["O", "2a", 0.4257, 0.5932, 0.9876]], "relaxed_in": "r²SCAN", "starting_structure": "a measured one from the Crystallography Open Database"}, "ground_state": {"method": "r²SCAN", "program": "dft", "energy_above_hull_meV_per_atom": 0, "magnetic_order": "none"}, "notes_on_the_results": {"notes": ["A strain of about 1% moves atoms by up to 0.24 Å, too far for the stresses to be taken as linear in it, so there are no reliable elastic constants. The crystal is very soft along that motion, or unstable. Atoms of the site Na1, counting that element's sites in the structure's order, move furthest, one of them roughly along c, under the strain ε₂ = −1%, ε₄ = +1.5% (x along a and y in the plane of a and b).", "A linear fit to the stresses all the same gives, in GPa, C₁₁ = 120, C₁₂ = 25.1, C₁₃ = 24.1, C₂₂ = 87.3, C₂₃ = 29.1, C₃₃ = 76.2, C₄₄ = 23.9, C₅₅ = 15.5, C₆₆ = 28.2, C₁₅ = −1.8, C₂₅ = −0.1, C₃₅ = 6.2, C₄₆ = 5.4 (atoms relaxed under strains of about 1%, x along a and y in the plane of a and b). Hill's mean of those gives a bulk modulus of 48.1 GPa and a shear modulus of 25.3 GPa. These numbers may be far off, and don't count as results."]}, "run_times": {"this_property": ["r²SCAN relaxation in a fixed cell for the elastic constants, 8 runs (46 atoms, 40 k-points): from 48 s to 3.4 min (both of those: 7 steps) on 16 vCPUs, summing to 16 min."]}}